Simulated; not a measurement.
{"formula": "Sc6GaS4", "space_group": "Cmcm", "property": "orbital make-up of the electronic states", "method": {"name": "r²SCAN, with Löwdin's projections of the states", "program": "our DFT code", "known_error": "In our tests on 61 crystals, our DFT code and VASP agreed within 0.05 eV on a centre and 1 point on a share nine times in ten, but another choice of orbitals often changes a share by 10 to 60% of itself, and typically moves a centre by 0.1 eV, or by 0.3 for an early metal's d and 0.7 for a metal's p."}, "notes": ["Our DFT code projects the states on free atoms' orbitals, made orthogonal by Löwdin's method, and our own script averages over energy, so counts and shares are approximate.", "A shell's centre is the mean energy of the middle 80% of its filled states, over all its element's atoms, and its marks are the means around their 10% and 90% points. Its count includes its share of the bonds, so a formally empty shell has one too.", "Energies are from the Fermi level, and states are counted down to −17 eV. A shell may have gaps between its marks, so its centre is a mean and needn't be a level. Weight in a distant band can pull a mark far out, and the centre too.", "Densities of states are of both spins, and are converged to about 5%, except beside narrow peaks and in dips. Those at the Fermi level are averaged over about 0.1 eV, so beside a steep edge they take in its tail.", "The rest of the states lies in shells that aren't named, such as most elements' outer s, or in no orbital, as between the atoms. Most metals' empty p shells aren't projected on, so their neighbours' counts and shares take in part of that weight.", "The d shell of Sc is wide enough to take in part of the neighbours' states, so its weight in the filled states and at the Fermi level can be too high."], "values": {"filled_shells": {"Sc 3d": {"electrons_per_atom": 1.9, "centre_eV": -2.76, "lower_mark_eV": null, "upper_mark_eV": -0.2}, "Ga 4s": {"electrons_per_atom": 1.3, "centre_eV": -6.34, "lower_mark_eV": -7.5, "upper_mark_eV": -5.0}, "Ga 4p": {"electrons_per_atom": 2.8, "centre_eV": -1.75, "lower_mark_eV": -3.8, "upper_mark_eV": -0.9}, "S 3p": {"electrons_per_atom": 4.7, "centre_eV": -5.55, "lower_mark_eV": -6.9, "upper_mark_eV": -4.6}}, "states_at_the_fermi_level_per_eV_per_atom": 0.53, "mean_states_per_eV_per_atom_in_ranges_from_the_fermi_level": {"−1.5 to 0 eV": 0.41, "−0.3 to 0 eV": 0.58, "0 to 0.3 eV": 0.48, "0 to 1.5 eV": 0.74}, "shares_at_the_fermi_level_percent": {"Sc 3d": 84, "Ga 4p": 3, "S 3p": 3, "the rest": 9}, "states_at_the_fermi_level_per_eV_per_atom_of_its_element": {"Sc 3d": 0.81, "Ga 4s": 0.015, "Ga 4p": 0.2, "S 3p": 0.043}}, "structure": {"cell": {"a": 3.652, "b": 12.188, "c": 18.631}, "sites": [["Sc", "4a", 0, 0, 0], ["Sc", "4c", 0, 0.1594, 0.25], ["Sc", "8f", 0, 0.274, 0.5864], ["Sc", "8f", 0, 0.4535, 0.1639], ["Ga", "4c", 0, 0.8308, 0.25], ["S", "8f", 0, 0.0887, 0.1237], ["S", "8f", 0, 0.3612, 0.0413]], "relaxed_in": "r²SCAN", "starting_structure": "a calculated one from the Alexandria database"}, "ground_state": {"method": "r²SCAN", "program": "our DFT code", "energy_above_hull_meV_per_atom": 0, "magnetic_order": "none"}, "notes_on_the_results": {"notes": ["Part of Sc 3d lies far down, among the s bands, which pull its lower mark down to −8.4 eV, so that isn't given as a value.", "Within 1.5 eV of the Fermi level the density of states, per eV and atom and averaged over about 0.1 eV, is highest (1.18) at the upper end of that range. Within 1.5 eV of the Fermi level it is lowest (0.26) at −1.10 eV."]}, "run_times": {"this_property": ["Our DFT code, r²SCAN single point with density of states (22 atoms, 300 k-points, 1,444-point k-mesh for the density of states): 2.8 min on 16 vCPUs (Intel Xeon)."]}}